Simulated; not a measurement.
{"formula": "ThPdP2", "space_group": "I-4m2", "property": "band gap", "method": {"name": "HSE06, without phonons or spin–orbit coupling, but for the values that name the coupling", "program": "dft", "known_error": "In our tests HSE06 closed several narrow gaps, of up to 0.3 eV, and an optical one of 0.75 eV. A zero can also be false where the real crystal has a lower symmetry."}, "values": {"band_gap_eV": 0.0, "band_gap_with_spin_orbit_eV": 0.0}, "structure": {"cell": {"a": 4.058, "c": 9.627}, "sites": [["Th", "2a", 0, 0, 0], ["Pd", "2c", 0, 0.5, 0.25], ["P", "4e", 0, 0, 0.384]], "relaxed_in": "r²SCAN", "starting_structure": "a calculated one from the Alexandria database"}, "ground_state": {"method": "r²SCAN", "program": "dft", "energy_above_hull_meV_per_atom": 4, "band_gap_eV": 0.0, "band_gap_with_spin_orbit_eV": 0.0, "magnetic_order": "none"}, "notes_on_the_results": {"notes": ["When HSE06 is made self-consistent with spin–orbit coupling, there is still no gap."]}, "run_times": {"this_property": ["HSE06 single point with band energies (4 atoms, 243 k-points, bands at 3 k-points): 22 s on 16 vCPUs (Intel Xeon).", "r²SCAN+SOC single point with band energies (4 atoms, 400 k-points, with a search for the band edges over many further k-points): 15 s on 16 vCPUs (Intel Xeon).", "HSE06+SOC single point with band energies (4 atoms, 243 k-points, bands at 1 k-point): 29 s on 16 vCPUs (AMD EPYC).", "Together these used 18 vCPU-minutes."]}}